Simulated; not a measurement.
{"material": "amorphous SiO₂/largely crystalline HfO₂ with an oxide layer of 75% Mo and 25% P", "family": "dipole layers between amorphous silica and largely crystalline hafnia", "design": {"dopant": "Mo", "codopant": "P", "share": 25}, "added_cations_1e14_per_cm2": {"Mo": 5.44, "P": 1.81}, "method": "Learned potentials made this structure. NEP89 quenched the two films, and PET-MAD relaxed them, and then, with every mass set to 25 u, melted the middle of the stack at 5000 K, held it at 3200 K for 4.5 ps, cooled it to 1400 K in 9 ps and then to 100 K, and relaxed it. r²SCAN at 500 eV (PAW, Γ point, dipole correction) then relaxed it for up to 12 steps, towards 0.12 eV/Å. Atoms tagged 0 stayed where the potentials put them, and those tagged 2 moved as one body. The undoped stacks' and crystalline oxides' values were calculated beforehand in the DFT code, with the same PAW files. A threshold shift is the vacuum step of a blank, which is the same stack with a layer of HfO₂, less this stack's. In trials with P alone, no chain of bonds joined the silica to the hafnia in 3 of 16 cells. The shift of such a cell is that of two separate faces with the oxide between them, and not of a bonded gate stack.", "check_against_measurements": "This method missed its check: for six elements, differences between mean shifts were 0.32 V off, where 0.25 was allowed and predicting no change gives 0.44. That supports a large change's direction, and not its size. The other quantities are unchecked. No measured shift was compared for Mo. No measured shift was compared for P.", "limits": "There is no silicon channel, gate metal or fixed charge, and the layer was put at the interface by hand. The potentials have no explicit long-range electrostatics. PET-MAD's energies favour large dipoles more than r²SCAN's do, so it probably exaggerates differences between layers. The slab's free faces can set its gap. The melt's height is fixed by an assumed volume for each oxide, which the added thickness mostly repeats.", "note": "This is one small glass. Its step scatters from glass to glass by 0.6 to 1.2 V, depending on the layer, so only the mean of many is a prediction. A state's shares are as the DFT code divides it among the atoms, and another division would give other shares.", "zero_of_the_shifts": "The blank only adds HfO₂ to HfO₂, which should shift nothing, yet its vacuum step lies 0.26 ± 0.05 V from that of the stack with no layer, for an unknown cause. So the zero of these shifts is unsure by about that much, and those from the blank were mostly more negative than the measured ones. This layer's mean shift is negative from the blank and positive from the stack with no layer, so the calculation doesn't show which way it moves a threshold.", "r2SCAN": {"vacuum_step_hafnia_less_silica_eV": -1.743, "slab_gap_eV": 2.31, "highest_filled_state_shares": {"O": 0.95, "Si": 0.04, "Hf": 0.0, "Mo": 0.0, "P": 0.01}, "lowest_empty_state_shares": {"O": 0.4, "Si": 0.03, "Hf": 0.0, "Mo": 0.57, "P": 0.0}, "threshold_shift_V": -0.163, "largest_force_left_eV_per_angstrom": 0.111, "dopants": {"Mo": {"effective_coordination_number": 4.11, "oxygen_bond_angstrom": 1.798, "share_of_its_oxygens_on_Si": 0.24, "share_of_its_oxygens_on_Hf": 0.4}, "P": {"effective_coordination_number": 3.97, "oxygen_bond_angstrom": 1.53, "share_of_its_oxygens_on_Si": 0.25, "share_of_its_oxygens_on_Hf": 0.38}}, "Si_O_Si_bridges": 44, "oxygens_on_one_Si": 10, "O_O_bonds": 0}, "structure_from_the_learned_potentials": {"cell_angstrom": [10.5, 10.5, 31.0], "elements": "O O O O O Si O Si O O O O Si O Si O Si O Si O O O O Si O Si Si Si O Si O O O Si O Si Si O Si Si O O Si O O Si O Si O O O O O O O Si Si O O O O Si O O O O O O Si O O Si O Hf O O O O Hf Hf O O Hf O O Hf O O Hf O Hf O O O O O Hf O Hf O O O O O O O Hf O O O Hf Hf Hf O O Hf O Hf Hf O O O Hf Hf Hf O O O O O O Hf Hf Hf O O Hf O O O O O O Hf O O O O O O Mo Mo O P Mo O O O O P O O O O O Mo Mo O O O O O Mo O O", "tags": "0001011101010110011000000001011011100000001011011100110001011111101111011222212112112211212122221211222212212112211212122211112221121112111112121111111111111111111111111111111", "positions_angstrom": [[1.98, 3.914, 8.074], [7.871, 2.614, 8.192], [5.545, 5.747, 6.696], [4.72, 7.712, 10.204], [4.013, 0.08, 6.116], [1.008, 1.554, 11.94], [2.115, 5.041, 12.328], [2.187, 5.847, 10.922], [9.98, 6.447, 5.315], [7.851, 6.159, 11.209], [4.756, 4.007, 8.464], [5.836, 4.471, 10.86], [0.583, 4.335, 8.804], [6.545, 9.584, 10.314], [3.754, 8.276, 11.418], [0.914, 9.46, 9.054], [7.845, 2.907, 6.577], [0.42, 3.062, 12.206], [2.088, 10.449, 9.663], [8.814, 4.104, 6.056], [8.344, 1.584, 5.742], [6.611, 7.559, 8.374], [1.002, 4.284, 5.661], [5.262, 9.753, 6.732], [1.362, 9.98, 6.54], [8.335, 0.04, 6.264], [10.143, 5.045, 6.155], [8.971, 0.022, 11.578], [5.351, 8.254, 6.109], [7.321, 4.56, 11.394], [10.288, 0.533, 12.394], [2.798, 0.661, 8.368], [7.562, 4.243, 12.983], [6.031, 10.203, 11.759], [2.498, 1.406, 12.608], [9.176, 7.733, 5.953], [5.084, 4.227, 6.894], [10.095, 8.07, 7.25], [2.203, 3.553, 6.486], [0.196, 9.522, 7.605], [6.27, 3.27, 6.326], [4.989, 9.603, 8.319], [3.95, 2.048, 12.146], [9.394, 0.018, 7.519], [8.821, 1.016, 10.269], [4.466, 4.136, 10.031], [2.123, 1.965, 6.181], [4.194, 3.534, 14.892], [7.554, 10.467, 12.388], [3.486, 5.38, 10.127], [6.756, 10.362, 6.604], [8.835, 9.25, 5.335], [2.259, 7.444, 11.113], [5.265, 1.134, 11.855], [10.26, 2.956, 8.977], [2.582, 0.539, 6.769], [6.294, 7.138, 6.826], [3.079, 9.709, 10.7], [7.734, 7.048, 6.145], [3.069, 3.588, 16.041], [8.293, 3.585, 10.583], [0.779, 4.458, 12.991], [3.95, 5.199, 14.416], [8.433, 7.596, 13.535], [1.293, 1.167, 10.399], [10.331, 5.324, 7.757], [3.775, 2.851, 10.733], [0.876, 5.284, 10.086], [8.807, 2.47, 9.511], [4.295, 3.07, 13.333], [3.7, 4.014, 6.078], [5.732, 8.579, 9.324], [9.288, 0.156, 17.819], [1.752, 7.393, 24.158], [5.249, 0.71, 25.685], [0.001, 1.024, 23.859], [5.248, 3.518, 25.623], [3.556, 2.213, 20.144], [8.752, 2.143, 24.153], [1.852, 6.22, 20.049], [0.42, 2.677, 17.015], [1.749, 0.711, 25.68], [5.201, 6.688, 20.084], [8.819, 10.009, 21.399], [5.253, 8.771, 25.632], [5.252, 7.394, 24.162], [5.207, 7.751, 21.894], [1.682, 10.15, 21.946], [3.502, 10.059, 25.257], [1.722, 7.592, 21.978], [0.003, 10.061, 25.255], [2.458, 6.32, 16.138], [3.501, 1.025, 23.865], [8.752, 5.958, 25.683], [5.247, 5.957, 25.685], [7.005, 8.802, 23.68], [0.165, 8.997, 18.031], [0.001, 6.277, 23.863], [1.35, 4.452, 16.54], [5.457, 0.04, 21.81], [1.75, 5.957, 25.678], [3.501, 6.278, 23.863], [1.748, 3.518, 25.618], [7.001, 6.278, 23.87], [3.582, 10.286, 20.102], [3.495, 3.547, 23.668], [10.499, 4.807, 25.248], [5.235, 2.806, 22.068], [0.001, 8.798, 23.677], [10.151, 5.683, 16.475], [10.47, 3.316, 21.473], [3.497, 4.807, 25.249], [5.25, 2.143, 24.156], [8.712, 2.358, 22.068], [3.37, 7.627, 20.061], [7.002, 10.06, 25.261], [6.607, 5.305, 20.701], [1.75, 2.142, 24.149], [7.094, 9.14, 21.489], [1.754, 8.769, 25.627], [8.75, 3.519, 25.622], [10.496, 3.548, 23.664], [3.351, 8.92, 21.597], [1.855, 0.971, 20.415], [10.496, 8.917, 21.501], [8.719, 7.538, 21.999], [6.999, 3.552, 23.67], [7.001, 1.028, 23.872], [8.753, 8.77, 25.635], [3.86, 5.207, 20.452], [6.471, 10.417, 16.194], [6.999, 4.808, 25.254], [7.126, 3.51, 21.526], [3.39, 3.617, 21.543], [10.413, 7.364, 19.899], [8.756, 0.712, 25.682], [8.514, 6.391, 20.268], [1.485, 4.743, 21.351], [9.009, 4.636, 21.03], [6.378, 10.156, 19.597], [0.374, 2.2, 19.942], [3.51, 8.801, 23.675], [4.863, 1.128, 18.175], [8.752, 7.397, 24.163], [3.773, 9.49, 16.554], [10.217, 5.802, 12.554], [4.465, 7.538, 15.136], [1.991, 8.078, 17.867], [8.47, 3.719, 15.392], [4.516, 1.738, 15.373], [4.911, 0.445, 16.526], [5.314, 0.927, 20.165], [9.184, 7.864, 17.182], [4.629, 6.494, 13.98], [10.233, 1.056, 16.594], [7.75, 6.169, 15.938], [7.015, 7.745, 19.961], [0.805, 4.305, 14.547], [9.331, 8.845, 11.307], [8.924, 6.361, 16.992], [1.603, 5.179, 18.45], [0.998, 10.235, 16.615], [8.421, 5.78, 18.315], [6.127, 6.21, 13.841], [9.445, 1.071, 15.11], [3.434, 7.581, 16.821], [9.098, 7.168, 12.083], [5.818, 3.872, 15.409], [4.618, 6.893, 17.949], [6.548, 2.261, 20.028], [4.934, 9.169, 12.326], [3.983, 7.022, 12.709], [7.26, 4.706, 14.782], [1.801, 2.294, 22.065], [0.655, 9.879, 19.727]]}, "structure_after_r2SCAN": {"cell_angstrom": [10.5, 10.5, 31.0], "elements": "O O O O O Si O Si O O O O Si O Si O Si O Si O O O O Si O Si Si Si O Si O O O Si O Si Si O Si Si O O Si O O Si O Si O O O O O O O Si Si O O O O Si O O O O O O Si O O Si O Hf O O O O Hf Hf O O Hf O O Hf O O Hf O Hf O O O O O Hf O Hf O O O O O O O Hf O O O Hf Hf Hf O O Hf O Hf Hf O O O Hf Hf Hf O O O O O O Hf Hf Hf O O Hf O O O O O O Hf O O O O O O Mo Mo O P Mo O O O O P O O O O O Mo Mo O O O O O Mo O O", "tags": "0001011101010110011000000001011011100000001011011100110001011111101111011222212112112211212122221211222212212112211212122211112221121112111112121111111111111111111111111111111", "positions_angstrom": [[1.98, 3.914, 8.074], [7.871, 2.614, 8.192], [5.545, 5.747, 6.696], [4.718, 7.737, 10.209], [4.013, 0.08, 6.116], [0.985, 1.597, 11.918], [2.057, 5.124, 12.308], [2.167, 5.898, 10.884], [9.98, 6.447, 5.315], [7.782, 6.212, 11.112], [4.756, 4.007, 8.464], [5.806, 4.46, 10.859], [0.583, 4.335, 8.804], [6.535, 9.62, 10.309], [3.724, 8.329, 11.389], [0.914, 9.46, 9.054], [7.845, 2.907, 6.577], [0.397, 3.112, 12.153], [2.068, 10.47, 9.657], [8.814, 4.104, 6.056], [8.344, 1.584, 5.742], [6.611, 7.559, 8.374], [1.002, 4.284, 5.661], [5.262, 9.753, 6.732], [1.362, 9.98, 6.54], [8.335, 0.04, 6.264], [10.143, 5.045, 6.155], [8.95, 0.072, 11.576], [5.351, 8.254, 6.109], [7.296, 4.614, 11.356], [10.272, 0.575, 12.39], [2.798, 0.661, 8.368], [7.534, 4.342, 12.955], [6.012, 10.254, 11.75], [2.466, 1.459, 12.605], [9.176, 7.733, 5.953], [5.084, 4.227, 6.894], [10.095, 8.07, 7.25], [2.203, 3.553, 6.486], [0.196, 9.522, 7.605], [6.27, 3.27, 6.326], [4.989, 9.603, 8.319], [3.917, 2.104, 12.135], [9.394, 0.018, 7.519], [8.795, 1.064, 10.276], [4.442, 4.147, 10.021], [2.123, 1.965, 6.181], [4.065, 3.664, 14.835], [7.534, 10.515, 12.386], [3.481, 5.404, 10.132], [6.756, 10.362, 6.604], [8.835, 9.25, 5.335], [2.232, 7.495, 11.019], [5.243, 1.187, 11.892], [10.26, 2.956, 8.977], [2.582, 0.539, 6.769], [6.294, 7.138, 6.826], [3.065, 9.762, 10.706], [7.734, 7.048, 6.145], [2.907, 3.713, 15.965], [8.29, 3.644, 10.565], [0.696, 4.539, 12.908], [3.785, 5.321, 14.366], [8.353, 7.622, 13.452], [1.268, 1.189, 10.385], [10.331, 5.324, 7.757], [3.74, 2.857, 10.699], [0.867, 5.292, 10.07], [8.798, 2.507, 9.51], [4.219, 3.201, 13.272], [3.7, 4.014, 6.078], [5.738, 8.589, 9.323], [9.01, 0.404, 17.593], [1.283, 7.627, 24.055], [4.781, 0.944, 25.583], [-0.467, 1.257, 23.756], [4.78, 3.751, 25.521], [3.068, 2.456, 20.018], [8.284, 2.377, 24.05], [1.431, 6.421, 19.951], [0.232, 2.85, 16.894], [1.281, 0.944, 25.578], [4.76, 6.905, 19.997], [8.402, 10.212, 21.282], [4.785, 9.004, 25.529], [4.784, 7.628, 24.059], [4.756, 7.985, 21.796], [1.223, 10.359, 21.826], [3.034, 10.293, 25.154], [1.278, 7.801, 21.891], [-0.465, 10.295, 25.152], [2.196, 6.511, 15.937], [3.033, 1.258, 23.763], [8.284, 6.192, 25.58], [4.778, 6.19, 25.582], [6.537, 9.036, 23.578], [-0.134, 9.257, 17.827], [-0.467, 6.51, 23.761], [1.184, 4.612, 16.438], [5.049, 0.271, 21.703], [1.282, 6.191, 25.576], [3.033, 6.511, 23.76], [1.279, 3.751, 25.515], [6.532, 6.512, 23.767], [3.171, 10.505, 20.028], [3.026, 3.781, 23.565], [10.03, 5.04, 25.145], [4.769, 3.037, 21.984], [-0.467, 9.031, 23.574], [9.935, 5.799, 16.448], [9.995, 3.509, 21.362], [3.029, 5.041, 25.147], [4.782, 2.376, 24.054], [8.229, 2.572, 21.964], [2.919, 7.864, 19.948], [6.534, 10.294, 25.159], [6.179, 5.524, 20.575], [1.282, 2.376, 24.047], [6.678, 9.347, 21.383], [1.286, 9.002, 25.524], [8.282, 3.752, 25.519], [10.028, 3.782, 23.562], [2.896, 9.124, 21.501], [1.414, 1.2, 20.303], [10.067, 9.109, 21.371], [8.266, 7.748, 21.886], [6.531, 3.785, 23.568], [6.533, 1.262, 23.769], [8.285, 9.003, 25.532], [3.42, 5.464, 20.459], [6.181, 10.451, 16.329], [6.531, 5.042, 25.152], [6.65, 3.72, 21.407], [2.93, 3.818, 21.435], [10.01, 7.528, 19.819], [8.288, 0.945, 25.58], [8.077, 6.594, 20.156], [1.011, 4.924, 21.205], [8.55, 4.819, 20.879], [6.051, 10.393, 19.496], [-0.096, 2.383, 19.836], [3.042, 9.034, 23.573], [4.388, 1.229, 18.077], [8.284, 7.63, 24.06], [3.428, 9.641, 16.28], [10.148, 5.862, 12.436], [4.374, 7.614, 15.128], [1.672, 8.307, 17.668], [8.283, 3.836, 15.483], [4.405, 1.871, 15.283], [4.613, 0.547, 16.442], [4.895, 1.085, 20.038], [8.982, 8.034, 16.991], [4.506, 6.6, 13.957], [9.966, 1.3, 16.373], [7.589, 6.334, 15.777], [6.573, 7.958, 19.859], [0.619, 4.434, 14.468], [9.3, 8.908, 11.254], [8.707, 6.529, 16.877], [1.384, 5.394, 18.325], [0.698, 10.454, 16.377], [8.113, 6.029, 18.191], [5.978, 6.264, 13.744], [9.185, 1.377, 14.882], [3.142, 7.757, 16.682], [9.026, 7.223, 11.993], [5.656, 4.032, 15.386], [4.257, 7.089, 17.894], [6.028, 2.506, 19.898], [4.923, 9.212, 12.305], [3.831, 7.157, 12.716], [7.132, 4.797, 14.728], [1.33, 2.494, 21.963], [0.274, 10.046, 19.579]]}, "run_times": ["melt and quench of 2 cells with the learned potential PET-MAD, 64 runs (175 atoms): 2,249 to 5,786 s each on 4 vCPUs (AMD EPYC, Intel Xeon).", "r²SCAN relaxation, 127 runs (175 atoms): 171 to 1,363 s each on 16 vCPUs (AMD EPYC, Intel Xeon).", "HSE06 single point, 3 runs (175 atoms): 626 to 751 s each on 16 vCPUs (AMD EPYC).", "r²SCAN relaxation (175 atoms): 1,046 s on 16 vCPUs (Intel Xeon)."]}